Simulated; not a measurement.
{"material": "amorphous SiO₂/largely crystalline HfO₂ with an oxide layer of 50% Dy and 50% Ti", "family": "dipole layers between amorphous silica and largely crystalline hafnia", "design": {"dopant": "Dy", "codopant": "Ti", "share": 50}, "added_cations_1e14_per_cm2": {"Dy": 3.63, "Ti": 3.63}, "method": "Learned potentials made this structure. NEP89 quenched the two films, and PET-MAD relaxed them, and then, with every mass set to 25 u, melted the middle of the stack at 5000 K, held it at 3200 K for 4.5 ps, cooled it to 1400 K in 9 ps and then to 100 K, and relaxed it. r²SCAN in our DFT code at 500 eV (PAW, Γ point, dipole correction) then relaxed it for up to 12 steps, towards 0.12 eV/Å. Atoms tagged 0 stayed where the potentials put them, and those tagged 2 moved as one body. The undoped stacks' and crystalline oxides' values were calculated beforehand in our DFT code, with the same PAW files. A threshold shift is the vacuum step of a blank, which is the same stack with a layer of HfO₂, less this stack's. The learned potential is poor for open 4f shells, so it melted Y in place of Dy, and only the DFT relaxation tells the two apart. There Dy is trivalent, with its 4f electrons held in the core, so their levels are left out of the gap.", "check_against_measurements": "This method missed its check: for six elements, differences between mean shifts were 0.32 V off, where 0.25 was allowed and predicting no change gives 0.44. That supports a large change's direction, and not its size. The other quantities are unchecked. Measured with Dy alone, in other stacks: about −0.25 V from a 1 nm cap, of which an unknown share reached the interface (Van Elshocht et al., Journal of Vacuum Science and Technology B 27, 209, 2009). Measured with Ti alone, in other stacks: about +0.25 V for 1 nm of its oxide (Maeng et al., Applied Physics Letters 96, 082905, 2010).", "limits": "There is no silicon channel, gate metal or fixed charge, and the layer was put at the interface by hand. The potentials have no explicit long-range electrostatics. PET-MAD's energies favour large dipoles more than r²SCAN's do, so it probably exaggerates differences between layers. The slab's free faces can set its gap. The melt's height is fixed by an assumed volume for each oxide, which the added thickness mostly repeats.", "note": "This is one small glass. Its step scatters from glass to glass by 0.6 to 1.2 V, depending on the layer, so only the mean of many is a prediction. A state's shares are as our DFT code divides it among the atoms, and another division would give other shares.", "caution": "Some of these results are doubtful; see the notes after them.", "zero_of_the_shifts": "The blank only adds HfO₂ to HfO₂, which should shift nothing, yet its vacuum step lies 0.26 ± 0.05 V from that of the stack with no layer, for an unknown cause. So the zero of these shifts is unsure by about that much, and those from the blank were mostly more negative than the measured ones. This layer's mean shift is negative from the blank and positive from the stack with no layer, so the calculation doesn't show which way it moves a threshold.", "threshold_shift_of_all_cells_V": {"mean": -0.219, "standard_error": 0.068, "cells": 127, "mean_from_the_stack_with_no_layer": 0.053}, "r2SCAN": {"vacuum_step_hafnia_less_silica_eV": -1.076, "slab_gap_eV": 3.253, "highest_filled_state_shares": {"Si": 0.0, "O": 0.95, "Hf": 0.05, "Ti": 0.0, "Dy": 0.0}, "lowest_empty_state_shares": {"Si": 0.0, "O": 0.2, "Hf": 0.06, "Ti": 0.74, "Dy": 0.0}, "threshold_shift_V": -0.765, "largest_force_left_eV_per_angstrom": 0.087, "dopants": {"Dy": {"effective_coordination_number": 5.35, "oxygen_bond_angstrom": 2.277, "share_of_its_oxygens_on_Si": 0.47, "share_of_its_oxygens_on_Hf": 0.59}, "Ti": {"effective_coordination_number": 4.39, "oxygen_bond_angstrom": 1.877, "share_of_its_oxygens_on_Si": 0.18, "share_of_its_oxygens_on_Hf": 0.65}}, "Si_O_Si_bridges": 43, "oxygens_on_one_Si": 10, "O_O_bonds": 0}, "structure_from_the_learned_potentials": {"cell_angstrom": [10.5, 10.5, 29.0], "elements": "Si O O O O Si Si O O O Si O Si O O Si Si O Si Si O O O O O O O Si O O Si O O O O O O O Si O Si Si O O Si O Si O O O O Si O O O O Si O O O Si O O Si O O Si O O Si Si Si O O O O Hf O O Hf Hf O O O O O Hf O O O O O Hf O O O Hf O O O O O O Hf O O Hf Hf Hf O O O O O Hf O O Hf Hf Hf O O Hf O O Hf O O O O Hf Hf O O Hf O Hf O Hf Hf O Hf Hf O O O O O O O Ti O Ti Dy O O O Ti Dy Ti O Dy Dy O O O", "tags": "1111101001001000110101010100110100111100100110101001001000011110010110111121112112111211121211222122111121221212211111122222212121221122221222221111111111111111111111", "positions_angstrom": [[8.928, 3.554, 12.083], [0.25, 5.144, 20.265], [1.03, 5.897, 12.843], [9.14, 8.068, 13.118], [0.057, 3.655, 11.85], [1.683, 9.349, 5.884], [9.225, 6.811, 9.59], [3.358, 4.165, 8.48], [4.925, 0.256, 5.642], [8.666, 8.088, 10.44], [9.61, 0.079, 6.069], [5.833, 0.377, 8.109], [4.772, 2.975, 10.702], [0.012, 7.313, 8.761], [5.95, 8.423, 5.312], [5.747, 9.278, 8.379], [7.437, 2.418, 9.761], [2.553, 6.802, 14.748], [7.364, 8.308, 6.157], [7.829, 0.739, 12.131], [2.105, 6.207, 7.728], [8.274, 3.499, 10.612], [8.967, 1.576, 5.891], [10.468, 8.287, 16.601], [4.511, 8.769, 7.433], [5.405, 8.698, 9.862], [7.072, 8.589, 7.74], [4.584, 9.181, 5.839], [7.303, 1.07, 10.645], [3.07, 9.001, 10.937], [1.116, 0.447, 8.189], [3.298, 4.727, 13.217], [8.209, 4.13, 6.581], [3.106, 8.949, 5.161], [0.596, 8.707, 11.615], [4.591, 4.592, 11.009], [5.942, 2.964, 9.548], [6.77, 0.12, 13.142], [8.014, 2.541, 6.813], [8.266, 6.064, 8.481], [9.454, 8.767, 11.713], [0.682, 6.831, 7.356], [0.907, 7.991, 6.278], [1.817, 0.391, 12.383], [4.153, 7.864, 10.539], [1.533, 2.036, 8.174], [1.57, 0.872, 13.939], [8.243, 2.182, 8.385], [1.696, 5.13, 10.292], [2.145, 10.183, 7.196], [6.48, 2.259, 6.405], [1.706, 9.831, 11.151], [10.131, 0.107, 7.626], [10.202, 5.732, 6.7], [5.04, 0.621, 15.262], [7.892, 6.78, 5.987], [8.597, 5.654, 6.931], [3.987, 2.076, 7.214], [8.492, 9.428, 5.749], [9.774, 5.871, 10.787], [2.073, 5.404, 14.054], [3.651, 6.71, 9.539], [9.125, 10.326, 11.836], [5.31, 1.259, 6.846], [0.48, 10.253, 5.19], [3.541, 2.178, 9.938], [3.064, 2.584, 8.412], [1.242, 10.465, 9.736], [4.491, 7.045, 11.923], [2.675, 5.5, 9.047], [4.553, 5.464, 12.374], [0.563, 5.143, 11.444], [7.114, 2.989, 15.273], [9.696, 2.783, 16.411], [1.97, 9.259, 22.025], [8.229, 2.811, 19.59], [3.254, 0.452, 16.254], [6.857, 9.621, 16.86], [8.969, 9.259, 22.024], [1.904, 6.222, 19.697], [4.008, 9.208, 18.662], [3.72, 8.933, 23.838], [2.414, 2.37, 17.401], [0.86, 7.808, 19.342], [1.99, 10.289, 18.082], [1.966, 1.286, 21.824], [0.829, 3.772, 16.915], [2.193, 5.042, 18.027], [1.418, 4.432, 15.154], [5.469, 4.007, 22.024], [3.828, 8.899, 16.669], [8.97, 4.011, 22.027], [1.971, 1.34, 19.526], [7.151, 5.433, 20.245], [3.719, 1.24, 23.778], [0.218, 6.492, 23.788], [3.721, 10.372, 22.307], [8.461, 2.129, 12.827], [7.22, 6.491, 23.783], [1.971, 4.011, 22.022], [4.563, 3.904, 16.14], [5.795, 3.13, 18.427], [3.728, 0.04, 20.21], [5.413, 6.455, 19.679], [0.222, 3.681, 23.837], [5.032, 5.757, 17.806], [5.469, 7.786, 23.414], [0.218, 10.374, 22.308], [6.515, 4.234, 16.706], [7.218, 3.681, 23.839], [0.279, 2.442, 19.192], [0.219, 8.934, 23.837], [8.967, 1.287, 21.827], [3.83, 5.152, 20.125], [0.106, 9.233, 18.327], [3.531, 7.547, 19.594], [0.313, 0.079, 20.178], [5.375, 1.534, 19.621], [8.905, 4.65, 19.529], [8.969, 7.787, 23.414], [8.971, 6.538, 21.83], [3.721, 6.491, 23.786], [5.469, 2.535, 23.413], [5.467, 1.286, 21.827], [0.219, 1.241, 23.78], [3.846, 3.919, 18.155], [7.218, 8.932, 23.838], [8.658, 8.071, 18.445], [5.467, 6.534, 21.83], [7.036, 0.24, 19.968], [8.97, 2.536, 23.413], [1.968, 7.788, 23.417], [10.196, 5.278, 17.751], [3.577, 2.58, 19.743], [0.22, 5.126, 22.314], [5.47, 9.257, 22.022], [3.72, 5.124, 22.312], [7.22, 1.24, 23.784], [8.944, 6.616, 16.919], [7.22, 5.123, 22.312], [1.968, 6.538, 21.833], [1.97, 2.536, 23.409], [7.221, 10.374, 22.31], [3.719, 3.682, 23.837], [9.049, 0.168, 18.336], [6.128, 8.337, 14.589], [8.433, 4.702, 13.023], [4.653, 0.615, 17.968], [5.661, 5.397, 13.533], [0.148, 1.56, 14.19], [7.436, 9.462, 18.474], [7.855, 5.123, 17.906], [6.558, 10.06, 14.958], [4.747, 7.048, 15.712], [1.762, 10.052, 14.957], [5.096, 2.357, 12.133], [5.875, 8.374, 19.042], [9.288, 1.37, 19.734], [7.669, 6.492, 13.808], [8.93, 2.0, 14.95], [9.528, 6.449, 15.082], [4.938, 2.689, 14.215], [0.516, 8.002, 14.533], [6.948, 6.131, 15.893], [2.826, 1.738, 14.575], [8.312, 0.402, 15.22]]}, "structure_after_r2SCAN": {"cell_angstrom": [10.5, 10.5, 29.0], "elements": "Si O O O O Si Si O O O Si O Si O O Si Si O Si Si O O O O O O O Si O O Si O O O O O O O Si O Si Si O O Si O Si O O O O Si O O O O Si O O O Si O O Si O O Si O O Si Si Si O O O O Hf O O Hf Hf O O O O O Hf O O O O O Hf O O O Hf O O O O O O Hf O O Hf Hf Hf O O O O O Hf O O Hf Hf Hf O O Hf O O Hf O O O O Hf Hf O O Hf O Hf O Hf Hf O Hf Hf O O O O O O O Ti O Ti Dy O O O Ti Dy Ti O Dy Dy O O O", "tags": "1111101001001000110101010100110100111100100110101001001000011110010110111121112112111211121211222122111121221212211111122222212121221122221222221111111111111111111111", "positions_angstrom": [[8.924, 3.398, 12.038], [0.4, 4.737, 20.039], [1.037, 5.689, 12.815], [9.217, 7.973, 13.087], [0.033, 3.514, 11.708], [1.683, 9.349, 5.884], [9.236, 6.769, 9.583], [3.358, 4.165, 8.48], [4.925, 0.256, 5.642], [8.651, 8.007, 10.452], [9.61, 0.079, 6.069], [5.833, 0.377, 8.109], [4.794, 2.909, 10.648], [0.012, 7.313, 8.761], [5.95, 8.423, 5.312], [5.747, 9.278, 8.379], [7.404, 2.342, 9.732], [2.614, 6.492, 14.685], [7.364, 8.308, 6.157], [7.876, 0.586, 12.016], [2.105, 6.207, 7.728], [8.16, 3.441, 10.628], [8.967, 1.576, 5.891], [10.634, 7.932, 16.453], [4.511, 8.769, 7.433], [5.447, 8.652, 9.858], [7.072, 8.589, 7.74], [4.584, 9.181, 5.839], [7.348, 0.947, 10.542], [3.096, 8.933, 10.832], [1.116, 0.447, 8.189], [3.324, 4.519, 13.078], [8.209, 4.13, 6.581], [3.106, 8.949, 5.161], [0.645, 8.565, 11.535], [4.721, 4.525, 10.978], [5.915, 2.859, 9.458], [6.809, -0.075, 12.985], [8.014, 2.541, 6.813], [8.266, 6.064, 8.481], [9.511, 8.668, 11.682], [0.682, 6.831, 7.356], [0.907, 7.991, 6.278], [1.858, 0.272, 12.286], [4.194, 7.803, 10.507], [1.533, 2.036, 8.174], [1.621, 0.652, 13.855], [8.243, 2.182, 8.385], [1.703, 5.098, 10.275], [2.145, 10.183, 7.196], [6.48, 2.259, 6.405], [1.723, 9.721, 11.07], [10.131, 0.107, 7.626], [10.202, 5.732, 6.7], [5.126, 0.292, 15.096], [7.892, 6.78, 5.987], [8.597, 5.654, 6.931], [3.987, 2.076, 7.214], [8.492, 9.428, 5.749], [9.769, 5.795, 10.766], [2.107, 5.118, 13.979], [3.718, 6.653, 9.497], [9.209, 10.228, 11.742], [5.31, 1.259, 6.846], [0.48, 10.253, 5.19], [3.51, 2.167, 9.936], [3.064, 2.584, 8.412], [1.228, 10.412, 9.706], [4.442, 6.96, 11.894], [2.675, 5.5, 9.047], [4.558, 5.376, 12.341], [0.545, 5.018, 11.391], [7.165, 2.64, 15.092], [9.704, 2.482, 16.337], [2.113, 8.873, 21.79], [8.363, 2.435, 19.384], [3.352, 0.112, 16.104], [6.975, 9.314, 16.677], [9.112, 8.873, 21.788], [2.023, 5.847, 19.47], [4.15, 8.827, 18.435], [3.864, 8.547, 23.603], [2.548, 1.971, 17.232], [0.954, 7.425, 19.181], [2.127, 9.9, 17.888], [2.109, 0.9, 21.588], [0.919, 3.376, 16.786], [2.315, 4.639, 17.826], [1.471, 4.079, 15.017], [5.612, 3.621, 21.789], [3.958, 8.558, 16.448], [9.113, 3.625, 21.792], [2.136, 0.966, 19.319], [7.278, 5.053, 20.008], [3.862, 0.854, 23.543], [0.362, 6.106, 23.553], [3.864, 9.986, 22.072], [8.512, 1.947, 12.736], [7.363, 6.105, 23.548], [2.114, 3.625, 21.787], [4.67, 3.586, 15.943], [5.938, 2.765, 18.193], [3.859, -0.342, 19.981], [5.545, 6.092, 19.464], [0.365, 3.295, 23.602], [5.198, 5.384, 17.594], [5.612, 7.4, 23.179], [0.362, 9.988, 22.073], [6.632, 3.928, 16.518], [7.361, 3.295, 23.604], [0.433, 2.077, 18.936], [0.362, 8.548, 23.602], [9.11, 0.901, 21.592], [3.974, 4.776, 19.894], [0.247, 8.868, 18.162], [3.651, 7.157, 19.321], [0.459, -0.274, 19.953], [5.526, 1.179, 19.394], [9.038, 4.279, 19.327], [9.112, 7.401, 23.179], [9.114, 6.152, 21.594], [3.864, 6.105, 23.551], [5.612, 2.149, 23.178], [5.61, 0.9, 21.592], [0.362, 0.855, 23.545], [3.98, 3.556, 17.961], [7.361, 8.546, 23.603], [8.781, 7.714, 18.26], [5.61, 6.148, 21.595], [7.166, -0.144, 19.754], [9.113, 2.15, 23.178], [2.112, 7.402, 23.182], [10.35, 4.938, 17.559], [3.74, 2.208, 19.548], [0.363, 4.74, 22.079], [5.614, 8.871, 21.786], [3.864, 4.738, 22.077], [7.363, 0.854, 23.549], [9.082, 6.275, 16.746], [7.363, 4.737, 22.077], [2.111, 6.152, 21.598], [2.113, 2.15, 23.174], [7.364, 9.988, 22.075], [3.862, 3.296, 23.602], [9.183, -0.199, 18.125], [6.252, 8.078, 14.414], [8.461, 4.487, 13.05], [4.774, 0.264, 17.764], [5.621, 5.416, 13.549], [0.227, 1.38, 14.11], [7.564, 9.101, 18.283], [8.025, 4.72, 17.685], [6.668, 9.783, 14.798], [4.881, 6.7, 15.494], [1.789, 9.788, 14.801], [5.184, 2.212, 12.016], [6.006, 7.999, 18.829], [9.442, 1.01, 19.5], [7.766, 6.354, 13.698], [8.981, 1.735, 14.842], [9.632, 6.205, 14.901], [5.013, 2.314, 14.11], [0.643, 7.741, 14.384], [7.105, 5.869, 15.757], [2.915, 1.452, 14.479], [8.428, 0.1, 15.042]]}, "notes_on_the_results": {"known_limit": "Where our DFT code holds a lanthanide's 4f shell in the core, it uses pslibrary's PAW files with an added f projector. That projector was set by agreement with VASP, so a repeat in VASP isn't wholly independent. "}, "run_times": ["melt and quench of 2 cells with the learned potential PET-MAD, 64 runs (166 atoms): 2,446 to 5,198 s each on 4 vCPUs (AMD EPYC, Intel Xeon).", "r²SCAN relaxation in our DFT code, 127 runs (166 atoms): 114 to 1,018 s each on 16 vCPUs (AMD EPYC, Intel Xeon).", "HSE06 single point in our DFT code, 4 runs (166 atoms): 541 to 1,932 s each on 16 vCPUs (AMD EPYC, Intel Xeon)."]}